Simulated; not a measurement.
{"formula": "BaCuScSeS2", "space_group": "Cmcm", "property": "band gap under pressure", "method": {"name": "r²SCAN, from cells of slightly less and more volume with the shape and atoms relaxed, at 0 K", "program": "dft", "known_error": "In our tests of r²SCAN on nine mostly stiff crystals without moments, the gap's dE/d ln V was on average 1.0 eV from the measured one and its dE/dP 7 meV per GPa, though a soft crystal's error per GPa can be many times that."}, "notes": ["The remaining notes are on the crystal's structure and ground state.", "r²SCAN puts Cu's and Ag's filled d levels too high, so such a compound's gap is typically 0.6 to 1.1 eV too narrow, and can close."], "caution": "Some of these results are doubtful; see the notes after them.", "values": {"gap_slope_with_pressure_meV_per_GPa": -4.9, "gap_slope_with_log_volume_eV": 0.28, "least_direct_gap_slope_with_log_volume_eV": -0.33, "hydrostatic_bulk_modulus_GPa": 57.2}, "structure": {"cell": {"a": 3.945, "b": 13.688, "c": 10.054}, "sites": [["Ba", "4c", 0, 0.2446, 0.25], ["Cu", "4c", 0, 0.5342, 0.25], ["Sc", "4a", 0, 0, 0], ["Se", "4c", 0, 0.9292, 0.25], ["S", "8f", 0, 0.3768, 0.5571]], "relaxed_in": "r²SCAN", "starting_structure": "a calculated one from the Open Quantum Materials Database"}, "ground_state": {"method": "r²SCAN", "program": "dft", "energy_above_hull_meV_per_atom": 27, "band_gap_eV": 0.97, "magnetic_order": "none"}, "notes_on_the_results": {"notes": ["With 2% less and more volume (steps of 0.02 in ln V), and the shape and atoms relaxed, the pressure changes by +1.20 and −1.09 GPa, which is a bulk modulus of 57.2 GPa. Each 1% of volume changes a by 0.25%, b by 0.40% and c by 0.35%.", "The r²SCAN gap changes by −7 meV when squeezed and by +4 meV when stretched, so dE/d ln V is 0.28 eV and dE/dP is −4.9 meV per GPa.", "The least direct gap changes by +5 meV when squeezed and by −8 meV when stretched, so its dE/d ln V is −0.33 eV and its dE/dP is 5.8 meV per GPa.", "A slope of under 1 eV in the volume is within the method's error, so even its sign is unsure."]}, "run_times": {"this_property": ["r²SCAN relaxation in a fixed cell, 6 runs (12 atoms, 144 k-points): from 9 s (1 step) to 19 s (4 steps) on 16 vCPUs (AMD EPYC), summing to 87 s.", "r²SCAN single point with band energies, 3 runs (12 atoms, 96 k-points): from 19 s (bands at 28 k-points) to 21 s (bands at 31 k-points) on 4 vCPUs (AMD EPYC), summing to 60 s.", "Together these used 27 vCPU-minutes."]}}